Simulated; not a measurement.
{"formula": "ReAlGe", "space_group": "I4mm", "property": "phonon spectrum", "method": {"name": "harmonic phonons by finite displacements in r²SCAN", "program": "The DFT code for the forces and phonopy 4.13 for the interpolation, with our own scripts for the force constants and sums", "known_error": "In our tests of r²SCAN on insulators without moments, the highest optical frequency at Γ, without any longitudinal shift, was typically 1.3% from the measured one (91 crystals) and the entropy at 298 K 1.2% (62), with nine in ten within about 6 and 4%, but one soft polar mode was 30% too low."}, "notes": ["The force constants are from frozen waves at 10 distinct wavevectors, on a superlattice that is at least 9 Å across.", "On a superlattice under 10 Å across the displacements may be off by 5% or more, since it has few of the long waves on which they rest.", "The sums over the modes are given whether or not the crystal survives to each temperature, and leave out anharmonicity and thermal expansion.", "An instability between the calculated wavevectors could be missed, as could a weak one to a uniform strain.", "The Debye temperature is that of a Debye spectrum with the same mean frequency, and can lie far from the usual one, which rests on the sound waves.", "The dispersion's lines are in the reciprocal axes of the conventional cell, and run from Γ up to the wave that doubles the primitive cell. A point with * is interpolated, which is least sure for the lowest branches, and can make a real mode imaginary. On a superlattice under 10 Å across, a low mode with * can be off by half or more, as one was in our test of HfVGe. Without the LO–TO splitting, its longitudinal modes may be too low at ζ = 0, and any interpolated point is less sure.", "Wavevectors q are in the reciprocal axes of the conventional cell.", "The values leave out spin–orbit coupling.", "The remaining notes are on the crystal's structure and ground state.", "In an intermetallic compound, boride, carbide or silicide of a transition metal, the gap in r²SCAN can be too wide as well as too narrow.", "With spin–orbit coupling a gap in r²SCAN is usually too narrow, so it needn't be nearer the real one than the gap without."], "caution": "Some of these results are doubtful; see the notes after them.", "structure": {"cell": {"a": 3.24, "c": 8.127}, "sites": [["Re", "2a", 0, 0, 0], ["Al", "2a", 0, 0, 0.3321], ["Ge", "2a", 0, 0, 0.6585]], "relaxed_in": "r²SCAN", "starting_structure": "a calculated one from the Materials Project"}, "values": {"has_imaginary_modes": false, "highest_frequency_cm-1": 414, "optical_frequencies_at_gamma_cm-1": [186, 186, 217, 302, 302, 397], "frequencies_at_zone_boundary_cm-1": {"q = (0, 0, 1)": [129, 129, 149, 167, 167, 260, 293, 293, 409], "q = (1/2, 0, 1/2)": [132, 138, 164, 173, 202, 222, 282, 363, 385], "q = (1/2, 1/2, 0)": [140, 151, 179, 194, 204, 206, 336, 339, 371]}, "dispersion_cm-1": {"(ζ, 0, 0)": {"ζ = 0": [0, 0, 0, 186, 186, 217, 302, 302, 397], "ζ = 1/4*": [89, 94, 136, 191, 196, 218, 293, 326, 394], "ζ = 1/2": [132, 136, 165, 172, 193, 230, 282, 346, 401], "ζ = 3/4*": [127, 132, 160, 167, 196, 234, 288, 331, 396], "ζ = 1": [129, 129, 149, 167, 167, 260, 293, 293, 409]}, "(ζ, ζ, 0)": {"ζ = 0": [0, 0, 0, 186, 186, 217, 302, 302, 397], "ζ = 1/8*": [62, 69, 105, 188, 201, 212, 307, 310, 393], "ζ = 1/4": [108, 123, 162, 188, 194, 219, 319, 329, 390], "ζ = 3/8*": [133, 145, 169, 200, 201, 212, 331, 337, 379], "ζ = 1/2": [140, 151, 179, 194, 204, 206, 336, 339, 371]}, "(0, 0, ζ)": {"ζ = 0": [0, 0, 0, 186, 186, 217, 302, 302, 397], "ζ = 1/4*": [41, 41, 63, 185, 185, 240, 301, 301, 402], "ζ = 1/2": [81, 81, 110, 181, 181, 266, 298, 298, 412], "ζ = 3/4*": [113, 113, 139, 173, 173, 265, 295, 295, 413], "ζ = 1": [129, 129, 149, 167, 167, 260, 293, 293, 409]}}, "density_of_states": {"bin_width_cm-1": 25, "percent_of_modes": [0, 0, 1, 2, 5, 14, 13, 18, 12, 2, 0, 5, 7, 9, 3, 8, 1]}, "mean_frequency_cm-1": 227, "mean_frequency_by_element_cm-1": {"Re": 156, "Al": 321, "Ge": 204}, "debye_temperature_of_the_mean_frequency_K": 436, "widest_gap_cm-1": 14, "branch_groups": [{"branches": 6, "range_cm-1": [0, 268], "kinetic_energy_percent": {"Re": 49, "Ge": 44}}, {"branches": 3, "range_cm-1": [282, 414], "kinetic_energy_percent": {"Al": 87, "Ge": 11}}], "zero_point_energy_meV_per_atom": 42.2, "vibrational_free_energy_meV_per_atom": {"50 K": 42, "100 K": 40, "200 K": 28, "298 K": 5, "600 K": -105, "1000 K": -309}, "vibrational_entropy_J_per_K_mol_atoms": {"50 K": 1.2, "100 K": 6.4, "200 K": 17.6, "298 K": 26.1, "600 K": 42.5, "1000 K": 55.0}, "isochoric_heat_capacity_J_per_K_mol_atoms": {"50 K": 3.7, "100 K": 11.9, "200 K": 19.8, "298 K": 22.3, "600 K": 24.2, "1000 K": 24.7}, "isochoric_specific_heat_at_298_K_J_per_g_K": 0.234, "mean_on_site_force_constant_N_per_m": {"Re": 287, "Al": 171, "Ge": 194}, "rms_displacement_along_one_axis_at_298_K_Å": {"Re": 0.047, "Al": 0.063, "Ge": 0.058}, "rms_displacement_along_one_axis_at_0_K_Å": {"Re": 0.025, "Al": 0.046, "Ge": 0.035}, "rms_displacement_by_axis_at_298_K_Å": {"Re": {"c": 0.048, "perpendicular to c": 0.046}, "Al": {"c": 0.057, "perpendicular to c": 0.066}, "Ge": {"c": 0.056, "perpendicular to c": 0.059}}}, "ground_state": {"method": "r²SCAN", "program": "dft", "energy_above_hull_meV_per_atom": 0, "magnetic_order": "none"}, "notes_on_the_results": {"notes": ["With so small a gap the electrons are smeared by 0.15 eV, as a metal's are, which can put some of them across it.", "The band gap in r²SCAN is too small for Born charges, so the LO–TO splitting is left out near Γ, and the top of each band of modes may be too low. So may the highest frequency, and any gap between the bands may be too wide or not be real.", "The zone's boundary is listed only where a wave doubles the cell. The softest mode there has 91% of its kinetic energy on Re, and moves the atoms mostly perpendicular to c. Re moves furthest."]}, "run_times": {"this_property": ["r²SCAN single point (3 atoms, 3,200 k-points): 19 s on 4 vCPUs (Intel Xeon).", "r²SCAN single point, 38 runs: from 17 s (3 atoms, 3,200 k-points) to 86 s (12 atoms, 800 k-points) on 16 vCPUs (Intel Xeon), summing to 28 min.", "phonopy, phonon spectrum and thermal properties from given force constants (3 atoms): 2 s on 4 vCPUs (AMD EPYC).", "phonopy, phonon density of states from given force constants (3 atoms): 1 s on 4 vCPUs (AMD EPYC).", "phonopy, phonon dispersion from given force constants (3 atoms): 2 s on 4 vCPUs (AMD EPYC).", "Together these used 7.5 vCPU-hours."]}}